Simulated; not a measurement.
{"formula": "Ba4Ag3", "space_group": "R-3m", "property": "relaxed structure and formation energy", "method": {"name": "r²SCAN", "program": "dft", "known_error": "On alloys and other crystals with few anions or none in our tests, it missed measured formation enthalpies by 0.05 eV per atom and volumes by 1.5% on average. Its competing phases and elements may have used any of our builds. Put on one zero, their energies agreed within 0.13 meV per atom in nine of ten, but about one magnetic run in fifty ended in another state."}, "notes": ["A learned potential took the relaxation's first steps, and DFT finished it. No distortion of lower symmetry was looked for, except any that an order of spins or orbitals brings, so the crystal may be unstable against one.", "The hull is built from a list of measured and predicted phases of these elements, in the same method. Most of those were relaxed by a learned potential and then loosely by DFT, which in a few left the potential's cell as it was.", "In our tests the cohesive energies of 22 transition metals missed by 0.4 eV per atom on average, and a compound carries its elements' errors in proportion.", "The states at the Fermi level are averaged over about 0.1 eV.", "A label such as Ba1 counts that element's sites, in the structure's order.", "The formation energy is relative to bcc Ba and fcc Ag.", "Our list of phases has no other structure of this formula, so none was compared."], "values": {"formation_energy_eV_per_atom": -0.189, "energy_above_hull_meV_per_atom": 40, "cohesive_energy_eV_per_atom": 2.58, "band_gap_eV": 0.0, "states_at_fermi_level_per_eV_per_atom": 0.9, "unenhanced_sommerfeld_coefficient_mJ_per_K2_per_mol_of_atoms": 2.12, "density_g_per_cm3": 5.34, "volume_Å3_per_atom": 38.78, "magnetic_order": "none", "dimensions_of_bonding": 3, "is_polar": false, "nearest_neighbours_Å": {"Ba–Ag": 3.49}, "neighbours": {"Ba1": "5 Ag (3 at 3.49, 1 at 3.50 and 1 at 3.57 Å) and 6 Ba (3 at 4.08 and 3 at 4.14 Å)", "Ba2": "7 Ag (3 at 3.51, 1 at 3.54 and 3 at 3.56 Å) and 6 Ba (3 at 4.02 and 3 at 4.08 Å)", "Ag1": "8 Ba (2 at 3.50 and 6 at 3.51 Å) [cube]", "Ag2": "8 Ba at 3.49 to 3.57 Å"}, "lowest_mixture_of_other_formulas": [{"formula": "BaAg", "space_group": "Pnma", "share_of_atoms": 0.857, "formation_energy_eV_per_atom": -0.267, "structure_is_from": "the Materials Project"}, {"formula": "Ba", "share_of_atoms": 0.143}], "energy_above_that_mixture_meV_per_atom": 40}, "structure": {"cell": {"a": 5.749, "c": 28.447}, "sites": [["Ba", "6c", 0, 0, 0.1231], ["Ba", "6c", 0, 0, 0.373], ["Ag", "3a", 0, 0, 0], ["Ag", "6c", 0, 0, 0.2485]], "relaxed_in": "r²SCAN", "before_relaxation": {"source": "a calculated one from the Alexandria database", "space_group": "R-3m", "cell": {"a": 5.816, "c": 28.674}, "sites": [["Ba", "6c", 0, 0, 0.1235], ["Ba", "6c", 0, 0, 0.3733], ["Ag", "3a", 0, 0, 0], ["Ag", "6c", 0, 0, 0.248]]}}, "notes_on_the_results": {"notes": ["The relaxed crystal is itself among the listed phases, one from Alexandria.", "No lower state came from starting with parallel or opposed spins. The first, coarse run had moments, which died in the relaxation."]}, "run_times": {"relaxation_and_ground_state": ["The learned potential PET-MAD, first guess at the structure, which DFT may not use (7 atoms): 9 s on 4 vCPUs (Intel Xeon).", "r²SCAN single point, 8 runs (7 atoms): from 7 s (108 k-points, light settings) to 17 s (108 k-points, spin-polarised, light settings) on 4 vCPUs, summing to 92 s.", "r²SCAN single point, 4 runs (14 atoms, spin-polarised, light settings): from 8 s (98 k-points) to 10 s (100 k-points) on 16 vCPUs (AMD EPYC), summing to 35 s.", "r²SCAN relaxation, 3 runs (7 atoms, 5 steps): from 13 s (392 k-points) to 19 s (196 k-points, spin-polarised) on 16 vCPUs (AMD EPYC), summing to 51 s.", "r²SCAN single point with band energies (7 atoms, 196 k-points, bands at 98 k-points): 9 s on 16 vCPUs (AMD EPYC).", "Together these used 32 vCPU-minutes."]}}